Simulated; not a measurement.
{"formula": "FeCo7", "space_group": "P4/mmm", "property": "magnetic ground state among collinear orders", "method": {"name": "r²SCAN", "program": "dft", "known_error": "On metals of V to Ni other than oxides and halides in our tests, it told rightly whether a magnet has a net moment or is an antiferromagnet in 82 of 96, made strong magnets' net moments 14% too large on average, and gave moments to 13 of 22 that have no magnetic order. Its competing phases and elements may have used any of our builds. Put on one zero, their energies agreed within 0.13 meV per atom in nine of ten, but about one magnetic run in fifty ended in another state."}, "notes": ["The moments are spins alone, and a site's is that within a sphere whose radius is about 0.4 of its atom's shortest bond.", "A label such as Co1 counts that element's sites, in the structure's order.", "Moments that are too large can reverse the polarisation's sign, as they do in iron.", "r²SCAN puts the magnetic metals Cr, Fe and Co too low in energy beside many of their compounds, so one that has been made can seem unstable, most of all where that element is among its competing phases.", "In our tests r²SCAN made most magnetic metals' net moments too large, a few by over half. A weak moment can be several times too large, and even a large one may not be real."], "caution": "Some of these results are doubtful; see the notes after them.", "values": {"magnetic_order": "ferromagnetic", "kind_of_order_is_decided_in_this_method": true, "net_moment_μB_per_formula_unit": 15.54, "magnetisation_T": 2.07, "site_moments_μB": {"Fe": 2.93, "Co1": 1.96, "Co2": 1.93, "Co3": 1.92, "Co4": 1.93}, "spin_polarisation_at_fermi_level_percent": -60, "list_of_orders": [{"order": "parallel spins", "energy_meV_per_magnetic_atom": 0}, {"order": "spins opposed in none of the Co1–Co4 pairs at 2.47 Å, none of the Co3–Co4 pairs at 2.47 Å, all of the Co2–Fe pairs at 2.49 Å and none of the Co4–Fe pairs at 2.52 Å", "energy_meV_per_magnetic_atom": 125}, {"order": "spins opposed in none of the Co1–Co4 pairs at 2.47 Å, all of the Co3–Co4 pairs at 2.47 Å, none of the Co2–Fe pairs at 2.49 Å and none of the Co4–Fe pairs at 2.52 Å", "energy_meV_per_magnetic_atom": 133}, {"order": "Co opposed to Fe (spins opposed in none of the Co1–Co4 pairs at 2.47 Å, none of the Co3–Co4 pairs at 2.47 Å, all of the Co2–Fe pairs at 2.49 Å and all of the Co4–Fe pairs at 2.52 Å)", "energy_meV_per_magnetic_atom": 176}, {"order": "spins opposed in all of the Co1–Co4 pairs at 2.47 Å, all of the Co3–Co4 pairs at 2.47 Å, none of the Co2–Fe pairs at 2.49 Å and none of the Co4–Fe pairs at 2.52 Å", "energy_meV_per_magnetic_atom": 227}]}, "structure": {"cell": {"a": 3.517, "c": 7.081}, "sites": [["Fe", "1a", 0, 0, 0], ["Co", "1b", 0, 0, 0.5], ["Co", "1c", 0.5, 0.5, 0], ["Co", "1d", 0.5, 0.5, 0.5], ["Co", "4i", 0, 0.5, 0.2549]], "relaxed_in": "r²SCAN", "starting_structure": "a calculated one from the Alexandria database"}, "ground_state": {"method": "r²SCAN", "program": "dft", "energy_above_hull_meV_per_atom": 48}, "notes_on_the_results": {"notes": ["By their coarse meshes of k-points, the list's energies can be several meV off.", "The polarisation is averaged over about 0.1 eV, and is negative since it favours the minority spin.", "This is the lowest state found from 28 collinear starts. The list's distances and energies, per Fe or Co atom, are from rougher runs with fewer k-points, on the structure relaxed from parallel spins. The list leaves out further states, from +209 up."]}}